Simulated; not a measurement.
{"material": "amorphous Si₃N₄", "defect": "Nb in place of Si", "method": "These results are calculated by density functional theory, in the hybrid HSE06 unless a key names another functional. The film is modelled by 6 periodic cells, with no surface, which were chosen from 32 for a low energy, a wide gap and few dangling bonds. First learned NEP potentials quenched them from the melt at about 20 K/ps and a chosen density, with springs against gas molecules, and the learned PET-MAD-S 1.6 annealed those. r²SCAN then aged each by keeping whichever of over 100 local disturbances lowered it, and r²SCAN+rVV10 relaxed it to zero stress. Plain r²SCAN then relaxed its atoms once more. Each site is a random Si atom of a cell. The film only relaxes about the defect, and isn't melted or annealed with it, so an impurity that was there during growth may be bonded otherwise. Our plane-wave PAW DFT code relaxed each charge at fixed volume and spin, first in r²SCAN (500 eV) from distorted starts and from the neighbouring charges' structures, and then in HSE06 (450 eV) from the best of those, at Γ. Spin–orbit coupling and zero-point motion are left out. Charged cells have Kumagai and Oba's correction, and vertical levels that of Gake et al., both in our own code, with the film's dielectric constants from perturbation theory in r²SCAN, at Γ in one to three of its cells.", "known_error": "In our tests, mostly on vacancies, H and main-group guests in oxides and nitrides, a site's thermodynamic level in HSE06 moved by 0.05 eV in VASP at the same structures (root mean square), by 0.2 in a cell four times as large, and by 0.2 with 60% more starts, which moved a mean of six sites by 0.1. Most hardly moved, and a few by 1 eV or more. Those starts moved HSE06's vertical levels by 0.4 eV, and formation energies in both HSE06 and r²SCAN by 0.2, apart from two sites in Si₃N₄. Where we compared them, HSE06's gaps of such cells lay from about 1.5 eV under measured ones (SiO₂ and AlN) to about 1 over (Nb₂O₅), so whether a level near an edge is in a real film's gap isn't settled.", "check_against_measurements": "We found no measured level of an identified defect in an amorphous nitride. In HSE06, eleven vertical levels in amorphous oxides were 0.9 eV from measured absorption, photoemission and detrapping energies (root mean square), which misses our bar of 0.6, though an absorption also has the attraction that these leave out. The error in a change was 1.2 eV, against 2.1 for predicting none. HSE06's thermodynamic levels in two silicate glasses failed against redox potentials in melts: under 80% of pairs were in order, and changes were worse than predicting none. A melt compensates each charge and these cells don't, and the errors follow the defect's charge, by about 1 eV for each unit.", "definitions": "A level is the Fermi level at which two relaxed charges are equal in energy, whatever barrier lies between them. A vertical level keeps the atoms of its first charge, and has no attraction between electron and hole. Each method's edges are its own highest filled and lowest empty levels of the same cell with nothing added. They can be tail states, and they and the film's own traps can lie on the miscoordinated atoms that a fast quench leaves. U is the level at which a charge gains an electron less that at which it loses one. It is given only at sites where every carrier is on or beside the defect, and the spin on the Nb changes in both steps with no bond between anions made or broken, so its mean needn't be the difference of the mean levels. A carrier counts as spread if under about half of it lies in a sphere of 15 atoms' volume. So small a cell can't hold a shallow, hydrogen-like state. A state with no unpaired electron is spin-restricted. Each method has its own state of each charge, which is the lowest that it found, except that one with a spread carrier has to be 0.7 eV lower to count, and one with a carrier trapped elsewhere 0.5 eV. Charges that weren't tried can be lower, as the film itself can trap further carriers. A bond is any contact within 0.45 Å of the covalent radii's sum that no third atom bridges at over 80°. Formation energies have the Fermi level at the method's own valence edge, and exchange atoms with bcc Nb and Si. They leave out what the glass itself gained, where undoing the defect shows a gain. If the Nb held all the change, its formal valence would be the charge plus 4. An atom's spin or share is that in its Voronoi cell.", "charges_tried": ["+1", "0", "−1"], "site": "4 of 6", "place_angstrom": [5.27, 7.87, 7.98], "bonds_of_the_Si_that_was_there_in_r2scan": "N at 1.70, N at 1.73, N at 1.74, N at 1.81 Å", "the_host_cells_atoms_by_number_of_bonds_in_r2scan": {"N": {"2": 3, "3": 56, "4": 5}, "Si": {"4": 46, "5": 2}}, "structure_before_relaxing_made_from_the_r2scan_host": {"lattice_angstrom": [[10.895, -0.11, -0.23], [-0.111, 10.593, 0.037], [-0.231, 0.037, 10.568]], "positions_angstrom": {"N1": [8.18, 4.23, 0.93], "N2": [6.52, 0.1, 9.46], "N3": [7.82, 9.2, 4.79], "N4": [3.16, 2.53, 0.58], "N5": [0.16, 4.86, 8.09], "N6": [5.73, 0.32, 6.84], "N7": [5.23, 3.56, 2.25], "N8": [5.9, 0.13, 4.06], "N9": [1.57, 10.33, 7.78], "N10": [7.11, 6.58, 0.59], "N11": [5.29, 4.15, 7.15], "N12": [2.09, 9.65, 10.44], "N13": [7.27, 9.54, 2.02], "N14": [4.32, 7.58, 6.56], "N15": [3.23, 3.65, 5.17], "N16": [2.48, 4.24, 2.72], "N17": [7.47, 2.34, 8.16], "N18": [1.25, 0.19, 2.22], "N19": [9.86, 2.35, 6.88], "N20": [9.54, 6.27, 9.98], "N21": [8.59, 1.46, 0.4], "N22": [4.88, 6.47, 9.06], "N23": [1.02, 7.09, 6.51], "N24": [9.58, 3.28, 4.01], "N25": [4.81, 5.26, 4.49], "N26": [6.9, 1.74, 2.34], "N27": [1.92, 1.7, 6.45], "N28": [6.91, 8.38, 7.76], "N29": [8.71, 10.39, 7.96], "N30": [4.51, 9.2, 8.72], "N31": [4.66, 8.19, 0.63], "N32": [4.71, 6.1, 1.79], "N33": [8.92, 7.16, 2.11], "N34": [7.29, 5.13, 8.63], "N35": [2.18, 9.92, 4.8], "N36": [9.76, 3.53, 9.56], "N37": [10.87, 2.75, 1.55], "N38": [7.17, 5.26, 3.31], "N39": [8.37, 8.78, 10.25], "N40": [5.85, 2.62, 10.38], "N41": [7.79, 4.11, 5.99], "N42": [1.22, 1.8, 4.05], "N43": [1.27, 2.48, 8.97], "N44": [5.33, 8.03, 3.6], "N45": [9.33, 7.93, 6.5], "N46": [3.6, 4.05, 9.38], "N47": [-0.28, 8.82, 8.97], "N48": [2.66, 8.55, 2.48], "N49": [1.31, 4.8, 0.21], "N50": [10.42, 10.21, 5.78], "N51": [2.99, 6.85, 4.39], "N52": [9.47, 0.51, 3.03], "N53": [5.72, 2.46, 4.88], "N54": [2.82, 5.52, 7.28], "N55": [0.02, 5.5, 2.73], "N56": [2.38, 7.81, 8.79], "N57": [3.78, 1.49, 3.0], "N58": [8.13, 1.24, 5.53], "N59": [3.88, 1.31, 8.79], "N60": [9.49, 5.95, 4.81], "N61": [0.95, 4.51, 5.32], "N62": [0.29, 7.95, 4.06], "N63": [0.25, 8.2, 1.18], "N64": [6.75, 6.78, 5.57], "Si65": [7.53, 9.54, 8.91], "Si66": [2.08, 3.61, 10.06], "Si67": [6.29, 0.96, 5.51], "Si68": [5.5, 5.11, 2.94], "Si69": [10.62, 7.15, 2.35], "Si70": [8.03, 5.71, 1.96], "Si71": [4.94, 7.01, 5.02], "Si72": [5.34, 6.65, 0.23], "Si73": [1.35, 0.1, 6.06], "Si74": [7.65, 8.09, 6.18], "Si75": [7.79, 5.53, 4.99], "Si76": [4.2, 5.05, 8.19], "Si77": [5.13, 0.16, 8.33], "Si78": [10.46, 7.28, 5.35], "Si79": [6.63, 3.06, 1.33], "Si80": [-0.21, 3.17, 8.38], "Si81": [4.85, 3.74, 5.55], "Si82": [8.1, 0.59, 1.91], "Si83": [1.75, 2.88, 5.28], "Si84": [2.38, 0.58, 3.5], "Si85": [2.02, 8.28, 4.08], "Si86": [7.11, 1.65, 9.69], "Si87": [3.44, 8.7, 9.91], "Si88": [10.62, 5.05, 9.49], "Si89": [6.99, 3.97, 7.55], "Si90": [8.9, 2.9, 5.45], "Si91": [9.89, 9.35, 7.28], "Si92": [9.53, 2.9, 0.5], "Si93": [7.93, 5.56, 10.0], "Si94": [7.91, 8.21, 1.15], "Si95": [9.12, -0.08, 4.68], "Si96": [0.98, 4.37, 1.87], "Si97": [1.35, 9.15, 8.96], "Si98": [4.19, 7.75, 2.26], "Si99": [2.68, 7.22, 7.19], "Si100": [3.54, 2.98, 2.14], "Si101": [11.0, 1.32, 2.58], "Si102": [2.93, 5.1, 4.26], "Si103": [5.48, 1.63, 3.37], "Si104": [6.51, 9.3, 3.63], "Si105": [1.56, 9.36, 1.39], "Si106": [1.18, 5.39, 6.84], "Si107": [2.27, 1.35, 8.1], "Si108": [10.42, 4.69, 4.07], "Si109": [8.53, 1.32, 7.27], "Si110": [9.9, 7.98, 10.1], "Si111": [4.21, 2.55, 9.93], "Nb112": [5.27, 7.87, 7.98]}}, "gap_in_hse06_ev": 4.14, "gap_in_r2scan_ev": 3.26, "levels": [{"charges": "+1/0", "above_valence_edge_in_hse06_ev": 2.3, "below_conduction_edge_in_hse06_ev": 1.84, "above_valence_edge_in_r2scan_ev": 1.8}, {"charges": "0/−1", "above_valence_edge_in_hse06_ev": 2.25, "below_conduction_edge_in_hse06_ev": 1.89, "above_valence_edge_in_r2scan_ev": 1.55, "notes_on_hse06": ["Here a carrier lies mainly on the film's atoms beyond the defect's first neighbours at charge −1, in a trap that the film has anyway or that the defect made."]}, {"charges": "+1/−1", "above_valence_edge_in_hse06_ev": 2.27, "below_conduction_edge_in_hse06_ev": 1.86, "above_valence_edge_in_r2scan_ev": 1.68, "notes_on_hse06": ["Here a carrier lies mainly on the film's atoms beyond the defect's first neighbours at charge −1, in a trap that the film has anyway or that the defect made."]}], "vertical_levels": [{"from_charge": "+1", "to_charge": "0", "above_valence_edge_in_hse06_ev": 3.04, "below_conduction_edge_in_hse06_ev": 1.1}, {"from_charge": "0", "to_charge": "+1", "above_valence_edge_in_hse06_ev": 1.61, "below_conduction_edge_in_hse06_ev": 2.53}, {"from_charge": "0", "to_charge": "−1", "above_valence_edge_in_hse06_ev": 4.3, "below_conduction_edge_in_hse06_ev": -0.16, "notes_on_hse06": ["Here it lies within the conduction band."]}], "states_in_hse06": [{"charge": "+1", "unpaired_electrons": 0, "lowest_of_the_charges_tried_at_fermi_levels": "below 2.27 eV", "formation_energy_in_r2scan_ev": -0.52, "correction_included_in_hse06_ev": 0.33, "bonds_of_the_added_Nb": "N at 1.93, N at 1.99, N at 2.02, N at 2.10, N at 2.39, N at 2.50 Å", "unpaired_electrons_tried_in_either_method": [0], "starts": {"HSE06": 1, "r²SCAN": 6}, "largest_force_ev_per_angstrom": 0.015, "relaxed_positions_of_atoms_that_moved_over_0.15_angstrom": {"N9": [1.2, 10.26, 7.72], "N22": [4.75, 6.13, 9.27], "N28": [7.25, 8.52, 7.72], "N29": [8.92, 10.55, 8.06], "N30": [4.85, 8.86, 8.72], "N34": [7.23, 5.39, 8.54], "N43": [1.09, 2.29, 9.05], "N45": [9.54, 8.13, 6.45], "N46": [3.39, 3.67, 9.14], "N50": [10.38, 10.4, 5.66], "N56": [2.49, 7.88, 8.65], "N59": [3.78, 0.98, 8.83], "N64": [6.84, 6.86, 5.76], "Si65": [7.73, 9.63, 8.94], "Si66": [1.97, 3.43, 10.06], "Si71": [4.78, 7.03, 4.92], "Si73": [1.28, 0.18, 5.89], "Si74": [7.87, 8.22, 6.13], "Si76": [4.07, 4.87, 8.24], "Si77": [5.19, -0.06, 8.31], "Si87": [3.55, 8.61, 9.83], "Si91": [10.17, 9.56, 7.3], "Si107": [2.13, 1.23, 8.12], "Si111": [4.11, 2.31, 9.9], "Nb112": [5.77, 7.29, 7.85]}}, {"charge": "0", "unpaired_electrons": 1, "carriers": "on or beside the defect", "formation_energy_in_r2scan_ev": 1.29, "bonds_of_the_added_Nb": "N at 1.97, N at 2.06, N at 2.15, N at 2.23, N at 2.31, N at 2.41 Å", "atoms_with_most_spin": [{"atom": "Nb112", "spin": 0.74}], "unpaired_electrons_tried_in_either_method": [1], "starts": {"HSE06": 1, "r²SCAN": 8}, "largest_force_ev_per_angstrom": 0.022, "relaxed_positions_of_atoms_that_moved_over_0.15_angstrom": {"N9": [1.21, 10.23, 7.72], "N22": [4.75, 6.06, 9.29], "N28": [7.24, 8.55, 7.71], "N29": [8.92, 10.55, 8.07], "N30": [4.75, 8.92, 8.66], "N34": [7.25, 5.38, 8.54], "N43": [1.08, 2.27, 9.06], "N45": [9.57, 8.14, 6.45], "N46": [3.36, 3.64, 9.11], "N50": [10.38, 10.41, 5.66], "N59": [3.77, 0.99, 8.83], "N64": [6.92, 6.85, 5.79], "Si65": [7.71, 9.63, 8.93], "Si66": [1.96, 3.42, 10.05], "Si71": [4.66, 7.04, 4.9], "Si73": [1.28, 0.16, 5.9], "Si74": [7.9, 8.22, 6.15], "Si76": [4.07, 4.85, 8.25], "Si77": [5.18, -0.07, 8.32], "Si87": [3.57, 8.63, 9.79], "Si91": [10.17, 9.56, 7.31], "Si107": [2.13, 1.21, 8.14], "Si111": [4.1, 2.32, 9.89], "Nb112": [5.84, 7.18, 7.8]}}, {"charge": "−1", "unpaired_electrons": 0, "carriers": "some trapped elsewhere in the film", "lowest_of_the_charges_tried_at_fermi_levels": "above 2.27 eV", "formation_energy_in_r2scan_ev": 2.84, "correction_included_in_hse06_ev": 0.12, "bonds_of_the_added_Nb": "N at 1.95, N at 2.02, N at 2.04, N at 2.08, N at 2.42, N at 2.48 Å", "trapped_pairs": [{"what": "a pair of electrons", "mainly_on": [{"atom": "Si79", "share": 0.28, "from_the_added_atom_angstrom": 5.7, "bonds": "N at 1.74, N at 1.75, N at 1.80 Å"}, {"atom": "N1", "share": 0.12, "from_the_added_atom_angstrom": 5.1, "bonds": "Si at 1.73, Si at 1.76, Si at 1.78 Å"}, {"atom": "Si68", "share": 0.1, "from_the_added_atom_angstrom": 5.6, "bonds": "N at 1.70, N at 1.75, N at 1.78, N at 1.82 Å"}]}], "other_minima": [{"uncorrected_energy_over_this_in_hse06_ev": 0.49, "unpaired_electrons": 2}, {"uncorrected_energy_over_this_in_hse06_ev": 1.35, "unpaired_electrons": 2, "carriers": "on or beside the defect"}, {"uncorrected_energy_over_this_in_hse06_ev": 1.71, "unpaired_electrons": 0, "carriers": "on or beside the defect"}], "unpaired_electrons_tried_in_either_method": [0, 2], "starts": {"HSE06": 4, "r²SCAN": 16}, "largest_force_ev_per_angstrom": 0.051, "relaxed_positions_of_atoms_that_moved_over_0.15_angstrom": {"N1": [8.62, 4.49, 0.79], "N4": [3.07, 2.38, 0.6], "N6": [5.74, 0.13, 6.86], "N7": [4.95, 3.29, 2.58], "N9": [1.18, 10.33, 7.74], "N12": [2.19, 9.53, 10.42], "N14": [4.44, 7.4, 6.44], "N15": [3.23, 3.78, 5.08], "N16": [2.39, 4.08, 2.71], "N20": [9.62, 6.34, 9.83], "N22": [4.76, 6.12, 9.32], "N23": [1.22, 7.04, 6.31], "N24": [9.45, 3.38, 3.99], "N25": [4.97, 5.28, 4.47], "N28": [7.31, 8.49, 7.78], "N29": [8.94, 10.58, 8.05], "N30": [4.9, 8.8, 8.85], "N31": [4.47, 7.92, 0.76], "N32": [4.76, 5.9, 1.93], "N34": [7.24, 5.42, 8.57], "N38": [7.32, 5.33, 3.41], "N39": [8.48, 8.84, 10.34], "N40": [5.67, 2.52, 10.42], "N42": [1.11, 1.67, 4.2], "N43": [1.13, 2.32, 8.97], "N45": [9.64, 8.19, 6.46], "N46": [3.41, 3.67, 9.2], "N48": [2.76, 8.94, 2.57], "N50": [10.37, 10.49, 5.65], "N51": [2.92, 6.81, 3.77], "N53": [5.59, 2.4, 5.01], "N56": [2.53, 7.94, 8.58], "N57": [3.72, 1.27, 3.01], "N59": [3.79, 0.95, 8.8], "N60": [9.61, 6.0, 4.91], "N61": [0.84, 4.37, 5.43], "N64": [6.96, 6.86, 5.77], "Si65": [7.79, 9.66, 8.97], "Si66": [1.96, 3.41, 10.06], "Si68": [5.72, 4.87, 2.87], "Si71": [5.34, 6.96, 5.02], "Si72": [5.32, 6.46, 0.41], "Si73": [1.22, 0.43, 5.58], "Si74": [7.96, 8.27, 6.18], "Si75": [7.94, 5.56, 5.04], "Si76": [4.08, 4.86, 8.29], "Si77": [5.21, -0.1, 8.36], "Si78": [10.6, 7.36, 5.34], "Si79": [6.32, 3.15, 1.41], "Si84": [2.56, 0.07, 3.26], "Si87": [3.55, 8.52, 9.89], "Si91": [10.28, 9.68, 7.3], "Si98": [4.1, 7.55, 2.47], "Si99": [2.81, 7.17, 7.1], "Si100": [3.37, 2.74, 2.21], "Si102": [3.16, 5.09, 3.95], "Si107": [2.15, 1.22, 8.04], "Si111": [4.07, 2.26, 9.92], "Nb112": [5.81, 7.26, 7.94]}}]}